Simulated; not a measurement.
{"formula": "Zr13Co2", "space_group": "P-1", "property": "electric field gradients and quadrupole couplings", "method": {"name": "r²SCAN", "program": "dft", "known_error": "In our tests on 74 crystals, 83 quadrupole couplings of various elements lay typically 10% from the measured ones, and within 25% four times in five, though small ones can be far off."}, "notes": ["The gradients are for atoms at rest. Vzz is the tensor's principal value of largest size. A coupling is the size of eQVzz/h, for the isotope's tabulated quadrupole moment Q (Stone, IAEA, INDC(NDS)-0833, 2021). A site's number counts its element's sites in the structure's order.", "The remaining notes are on the crystal's structure and ground state.", "r²SCAN puts the magnetic metals Cr, Fe and Co too low in energy beside many of their compounds, so one that has been made can seem unstable, most of all where that element is among its competing phases."], "caution": "Some of these results are doubtful; see the notes after them.", "values": {"sites": {"Zr1": {"Vzz_1e21_V_per_m2": 7.81, "asymmetry": 0.96, "isotope": "91Zr", "quadrupole_coupling_size_MHz": 33.3, "highest_NQR_line_MHz": 8.85}, "Zr2": {"Vzz_1e21_V_per_m2": 7.64, "asymmetry": 0.35, "isotope": "91Zr", "quadrupole_coupling_size_MHz": 32.5, "highest_NQR_line_MHz": 9.53}, "Zr3": {"Vzz_1e21_V_per_m2": 5.52, "asymmetry": 0.47, "isotope": "91Zr", "quadrupole_coupling_size_MHz": 23.5, "highest_NQR_line_MHz": 6.77}, "Zr4": {"Vzz_1e21_V_per_m2": -6.39, "asymmetry": 0.71, "isotope": "91Zr", "quadrupole_coupling_size_MHz": 27.2, "highest_NQR_line_MHz": 7.55}, "Zr5": {"Vzz_1e21_V_per_m2": -3.43, "asymmetry": 0.51, "isotope": "91Zr", "quadrupole_coupling_size_MHz": 14.6, "highest_NQR_line_MHz": 4.18}, "Zr6": {"Vzz_1e21_V_per_m2": 5.71, "asymmetry": 0.26, "isotope": "91Zr", "quadrupole_coupling_size_MHz": 24.3, "highest_NQR_line_MHz": 7.2}, "Zr7": {"Vzz_1e21_V_per_m2": 8.32, "asymmetry": 0.25, "isotope": "91Zr", "quadrupole_coupling_size_MHz": 35.4, "highest_NQR_line_MHz": 10.5}, "Co": {"Vzz_1e21_V_per_m2": 6.66, "asymmetry": 0.61, "Vzz_axis": "at 53° to its shortest bond (to Zr)", "isotope": "59Co", "quadrupole_coupling_size_MHz": 67.6, "highest_NQR_line_MHz": 13.9}}}, "structure": {"cell": {"a": 5.697, "b": 5.942, "c": 9.773, "alpha": 96.95, "beta": 98.13, "gamma": 90.8}, "sites": [["Zr", "1a", 0, 0, 0], ["Zr", "2i", 0.0938, 0.9252, 0.319], ["Zr", "2i", 0.2063, 0.6695, 0.5728], ["Zr", "2i", 0.2296, 0.42, 0.2605], ["Zr", "2i", 0.2658, 0.4221, 0.9007], ["Zr", "2i", 0.3861, 0.2007, 0.5859], ["Zr", "2i", 0.4315, 0.9235, 0.8469], ["Co", "2i", 0.2905, 0.7248, 0.1112]], "relaxed_in": "r²SCAN", "starting_structure": "a calculated one from the Alexandria database"}, "ground_state": {"method": "r²SCAN", "program": "dft", "energy_above_hull_meV_per_atom": 85, "magnetic_order": "none"}, "notes_on_the_results": {"notes": ["By Löwdin's projections, Co's d orbitals hold 7.90 electrons, and dxy + dx²−y² − (dxz + dyz)/2 − dz² is +0.01, with z along the axis of Vzz. These counts move charge from anions to cations, so they compare only between sites with like neighbours, and to about 0.03 electron. A positive imbalance makes Vzz more positive, but uneven p orbitals, which aren't counted, often outweigh it.", "At Zr1, Zr2, Zr3, Zr4, Zr5, Zr6 and Zr7, a coarser mesh of k-points may change the gradient by up to a quarter, or by 0.04 × 10²¹ V/m² where it is small.", "Where the asymmetry is near 1, Vzz's sign and axis say little."]}, "run_times": {"this_property": ["r²SCAN single point with electric field gradients, 2 runs (15 atoms): 25 s (280 k-points) and 48 s (648 k-points) on 16 vCPUs (AMD EPYC).", "r²SCAN single point (15 atoms, 280 k-points): 90 s on 16 vCPUs (Intel Xeon).", "Together these used 43 vCPU-minutes."]}}